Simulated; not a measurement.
{"formula": "Ce3Pd3Bi4", "space_group": "I-43d", "property": "sound speeds, the Debye temperature, and rough estimates of the thermal conductivity", "method": {"name": "Christoffel's equation for sound, starting from the crystal as relaxed in MS2", "program": "VASP 6.6.1", "run_in": "MS2", "by_quantity": ["Debye temperature, longitudinal speed of sound, transverse speed of sound: MS2, from the elastic constants"], "in_general": "The elastic constants, from strained cells in the ground state's own method, give the speeds and the Debye temperature. Cahill's model gives the conductivity of a glass, and Slack's formula a rough one for the crystal, with no scattering calculated and the anharmonicity guessed from Poisson's ratio. In our test on 51 measured crystals, with r²SCAN's elastic constants, Slack's was typically off by a factor of 2.6, either way. The ground state's own program gives the stresses. Our own scripts fit the elastic constants to them, and apply the published formulas."}, "structure": {"cell": {"a": 9.895}, "sites": [["Ce", "12a", 0.375, 0, 0.25], ["Pd", "12b", 0.875, 0, 0.25], ["Bi", "16c", 0.0864, 0.0864, 0.0864]], "relaxed_in": "MS2", "starting_structure": "a calculated one from the Materials Project"}, "values": {"longitudinal_sound_speed_of_a_polycrystal_in_km/s": 3.65, "shear_sound_speed_of_a_polycrystal_in_km/s": 1.94, "Debye_mean_of_the_sound_speeds_in_km/s": 2.17, "highest_sound_speed_in_any_direction_in_km/s": 3.67, "lowest_sound_speed_in_any_direction_in_km/s": 1.9, "acoustic_impedance_of_a_polycrystal_in_MRayl": 39.4, "Debye_temperature_from_the_elastic_constants_in_K": 223, "least_lattice_thermal_conductivity_at_300_K_by_Cahill's_model_in_W/(m_K)": 0.48, "lattice_thermal_conductivity_at_300_K_by_Slack's_formula_in_W/(m_K)": 2.2}, "notes_on_the_results": {"notes": ["Sound, from the elastic constants by VASP's MS2: in a polycrystal 3.65 km/s lengthwise and 1.94 in shear, from a bulk modulus of 89.1 GPa, a shear modulus of 40.8 GPa and a density of 10.80 g/cm³. Its acoustic impedance is 39.4 MRayl.", "The three waves' speeds in km/s are 3.61, 1.97 and 1.97 along a. Over all directions they range from 1.90 to 3.67.", "Debye temperature: 223 K, from a mean speed of 2.17 km/s, which is over the single crystal's directions and weights the slowest waves most.", "Cahill's model gives 0.48 W/(m K) at 300 K for the conductivity that its lattice would have as a glass, which is roughly the least that it could have.", "Slack's formula gives 2.2 W/(m K) at 300 K, for 20 atoms in the primitive cell and a Grüneisen parameter of 1.78, which is only guessed from Poisson's ratio, 0.30. No scattering of phonons was calculated."]}, "run_times": {"this_calculation": ["The learned potential PET-OMat, finite-difference Hessian to precondition DFT's relaxation, 2 runs (20 atoms): 9 s each on 4 vCPUs (AMD EPYC).", "VASP, MS2 relaxation in a fixed cell for the elastic constants, 2 runs (20 atoms, 7×7×7 k-mesh, 3 steps): 2.4 to 2.6 h each on 32 vCPUs (AMD EPYC).", "Together these used 161 vCPU-hours."]}}